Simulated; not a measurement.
{"formula": "NbFe6Ge6", "space_group": "P6/mmm", "property": "phonon-limited electrical resistivity", "method": {"name": "Harmonic phonons and their coupling to each spin's electrons by linear response in PBEsol, without spin–orbit coupling, and then the Boltzmann equation with the spins held in the ground state's order, whose result our own script scales to the converged plasma energies", "program": "dft", "known_error": "It leaves out magnons and disorder of the spins, and in our tests it gave 0.24 to 0.79 times the measured resistivities of seven magnets that are ordered at 300 K, and Fe's current a polarisation of 21%, against 77% measured in a film (arXiv:2412.20531)."}, "notes": ["The mesh of phonons stands for a supercell 15 Å wide.", "Magnons and disorder of the spins are left out. They add to the resistivity and mix the two spins' currents, the more so the nearer the ordering temperature is, which isn't calculated here.", "A magnet's phonons are interpolated plainly, with no correction from the mesh for the Fermi surface, which can put λ a fifth or more off.", "These numbers are for spins that are held in order, which can itself make directions differ. If the real crystal orders only below 300 K, or not at all, then at 300 K its current isn't polarised, and any disordered moments may scatter more than the phonons do.", "It's in PBEsol since we don't run r²SCAN's linear response on magnets.", "The remaining notes are on the crystal's structure and ground state.", "r²SCAN puts the magnetic metals Cr, Fe and Co too low in energy beside many of their compounds, so one that has been made can seem unstable, most of all where that element is among its competing phases.", "r²SCAN can give a metal moments that are too large, or that the real one lacks, and can choose the wrong order."], "caution": "Some of these results are doubtful; see the notes after them.", "structure": {"cell": {"a": 5.017, "c": 8.115}, "sites": [["Nb", "1a", 0, 0, 0], ["Fe", "6i", 0.5, 0, 0.2497], ["Ge", "2c", "1/3", "2/3", 0], ["Ge", "2d", "1/3", "2/3", 0.5], ["Ge", "2e", 0, 0, 0.333]], "relaxed_in": "r²SCAN", "starting_structure": "a calculated one from the Materials Project"}, "values": {"resistivity_300K_microohm_cm": 210, "resistivity_by_axis_300K_microohm_cm": {"a": 200, "c": 250}, "current_weighted_mean_free_path_300K_nm": 1.2, "size_of_the_currents_spin_polarisation_percent": 0, "carriers_by_spin": {"each": {"plasma_energy_eV": 1.6, "states_at_fermi_level_per_eV_per_atom": 0.57, "electron_phonon_coupling_lambda": 1.07, "transport_electron_phonon_coupling": 1.02}}}, "ground_state": {"method": "r²SCAN", "program": "dft", "energy_above_hull_meV_per_atom": 11, "magnetic_order": "antiferromagnetic"}, "notes_on_the_results": {"notes": ["The values aren't for the structure given, but for the one to which it relaxes again in PBEsol, where its volume is 5.7% smaller. The moments within its atoms' spheres are 39% below the ground state's.", "The resistivity that is given without an axis is the inverse of the conductivity's mean over directions, any mean free path is a mean too, and each plasma energy a root mean square. The mean free path is so short that a real crystal's resistivity would begin to saturate.", "The two spins conduct alike along every direction, so the current isn't polarised.", "Any mean free path isn't scaled to the converged plasma energies, and its convergence wasn't checked. With an eighth of the points on the mesh for the Fermi surface, the resistivity differs by up to 9%. For any spin that carries much of the current, the full mesh's density of states is within 3% of the converged one. The phonons' own mesh wasn't refined. At q = (0.5, 0, 0) and q = (0.5, 0, 0.5) in the reciprocal axes of the cell that is given, where a distortion would double the primitive cell, the phonons are merely interpolated, so an instability there could be missed."]}, "run_times": {"this_property": ["PBEsol single point, 2 runs (13 atoms, spin-polarised): 14 s (75 k-points) and 47 s (700 k-points) on 4 vCPUs (AMD EPYC).", "PBEsol relaxation (13 atoms, 320 k-points, spin-polarised, 9 steps): 21 s on 16 vCPUs (AMD EPYC).", "PBEsol DFPT electron–phonon coupling with its ground state and Boltzmann resistivity (13 atoms, 144 k-points, 18-point q-mesh, 3,888-point fine k- and q-mesh, spin-polarised): 97 min on 60 vCPUs (Intel Xeon).", "Together these used 97 vCPU-hours."]}}